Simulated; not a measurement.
{"material": "amorphous SiO₂/largely crystalline HfO₂ with an oxide layer of 75% Tb and 25% Ti", "family": "dipole layers between amorphous silica and largely crystalline hafnia", "design": {"dopant": "Ti", "codopant": "Tb", "share": 75}, "added_cations_1e14_per_cm2": {"Tb": 5.44, "Ti": 1.81}, "method": "Learned potentials made this structure. NEP89 quenched the two films, and PET-MAD relaxed them, and then, with every mass set to 25 u, melted the middle of the stack at 5000 K, held it at 3200 K for 4.5 ps, cooled it to 1400 K in 9 ps and then to 100 K, and relaxed it. r²SCAN in our DFT code at 500 eV (PAW, Γ point, dipole correction) then relaxed it for up to 12 steps, towards 0.12 eV/Å. Atoms tagged 0 stayed where the potentials put them, and those tagged 2 moved as one body. The undoped stacks' and crystalline oxides' values were calculated beforehand in our DFT code, with the same PAW files. A threshold shift is the vacuum step of a blank, which is the same stack with a layer of HfO₂, less this stack's. The learned potential is poor for open 4f shells, so it melted Y in place of Tb, and only the DFT relaxation tells the two apart. There Tb is trivalent, with its 4f electrons held in the core, so their levels are left out of the gap.", "check_against_measurements": "This method missed its check: for six elements, differences between mean shifts were 0.32 V off, where 0.25 was allowed and predicting no change gives 0.44. That supports a large change's direction, and not its size. The other quantities are unchecked. No measured shift was compared for Tb. Measured with Ti alone, in other stacks: about +0.25 V for 1 nm of its oxide (Maeng et al., Applied Physics Letters 96, 082905, 2010).", "limits": "There is no silicon channel, gate metal or fixed charge, and the layer was put at the interface by hand. The potentials have no explicit long-range electrostatics. PET-MAD's energies favour large dipoles more than r²SCAN's do, so it probably exaggerates differences between layers. The slab's free faces can set its gap. The melt's height is fixed by an assumed volume for each oxide, which the added thickness mostly repeats.", "note": "This is one small glass. Its step scatters from glass to glass by 0.6 to 1.2 V, depending on the layer, so only the mean of many is a prediction. A state's shares are as our DFT code divides it among the atoms, and another division would give other shares.", "caution": "Some of these results are doubtful; see the notes after them.", "zero_of_the_shifts": "The blank only adds HfO₂ to HfO₂, which should shift nothing, yet its vacuum step lies 0.26 ± 0.05 V from that of the stack with no layer, for an unknown cause. So the zero of these shifts is unsure by about that much, and those from the blank were mostly more negative than the measured ones. This layer's mean shift is negative from the blank and positive from the stack with no layer, so the calculation doesn't show which way it moves a threshold.", "threshold_shift_of_all_cells_V": {"mean": -0.257, "standard_error": 0.068, "cells": 128, "mean_from_the_stack_with_no_layer": 0.008}, "r2SCAN": {"vacuum_step_hafnia_less_silica_eV": -1.05, "slab_gap_eV": 3.389, "highest_filled_state_shares": {"O": 0.94, "Si": 0.01, "Hf": 0.02, "Tb": 0.03, "Ti": 0.0}, "lowest_empty_state_shares": {"O": 0.2, "Si": 0.02, "Hf": 0.01, "Tb": 0.0, "Ti": 0.77}, "threshold_shift_V": 0.282, "largest_force_left_eV_per_angstrom": 0.044, "dopants": {"Tb": {"effective_coordination_number": 5.11, "oxygen_bond_angstrom": 2.263, "share_of_its_oxygens_on_Si": 0.37, "share_of_its_oxygens_on_Hf": 0.63}, "Ti": {"effective_coordination_number": 4.34, "oxygen_bond_angstrom": 1.877, "share_of_its_oxygens_on_Si": 0.38, "share_of_its_oxygens_on_Hf": 0.5}}, "Si_O_Si_bridges": 42, "oxygens_on_one_Si": 12, "O_O_bonds": 0}, "structure_from_the_learned_potentials": {"cell_angstrom": [10.5, 10.5, 29.0], "elements": "O Si Si O O Si Si O O Si O O O O O O Si Si O O O O O Si O O O O O Si O O Si Si Si O O O O O Si O Si O O Si O Si O O O O O O Si Si Si O Si O Si O O O O O Si Si Si O O O O O Hf O O O O O Hf O Hf O Hf O O O O Hf O O O O O Hf O Hf Hf O Hf O O Hf Hf O O O O Hf O O Hf O O Hf Hf O Hf Hf O Hf Hf O O O Hf O O O O Hf O Hf O O Hf Hf O O O O O O O O O O Tb O O Ti Tb Tb O O O Ti O Tb O Tb Tb O O", "tags": "100010010110110111110011000011111010011100101100100110011100101100100111222212212121221211222221122221211212112212211212111111212112211222111111111111111111111111111", "positions_angstrom": [[1.162, 4.297, 10.376], [0.858, 0.258, 6.441], [0.683, 7.931, 6.093], [0.767, 7.976, 7.723], [9.721, 4.508, 12.362], [5.648, 7.048, 6.347], [1.409, 3.101, 6.506], [5.65, 8.132, 11.875], [6.904, 7.275, 5.295], [2.507, 1.611, 11.973], [10.14, 0.772, 14.672], [8.52, 2.298, 7.968], [6.427, 3.518, 12.467], [3.707, 2.136, 12.959], [2.857, 6.079, 7.813], [0.264, 3.456, 14.656], [1.932, 9.167, 11.659], [4.879, 1.037, 13.447], [2.742, 0.031, 11.918], [1.932, 9.011, 10.02], [10.346, 3.455, 6.248], [1.143, 9.414, 5.559], [1.298, 5.92, 12.7], [8.566, 0.493, 14.3], [4.306, 6.373, 5.692], [8.108, 4.556, 6.747], [7.948, 8.412, 7.38], [8.141, 2.042, 5.495], [8.17, 1.724, 13.307], [8.061, 2.933, 9.415], [2.836, 8.03, 12.438], [2.71, 6.393, 10.509], [6.066, 7.904, 10.381], [8.178, 8.204, 5.759], [7.058, 2.089, 12.152], [1.36, 10.481, 7.964], [1.685, 6.778, 5.565], [2.558, 2.16, 10.468], [6.256, 9.206, 9.374], [1.118, 1.932, 12.735], [8.206, 0.493, 6.049], [6.148, 6.028, 7.496], [10.189, 4.764, 10.844], [6.993, 0.261, 7.144], [9.0, 3.396, 19.048], [0.681, 1.919, 14.297], [1.627, 2.932, 8.093], [8.802, 3.104, 6.572], [9.846, 8.76, 9.473], [5.395, 8.51, 7.077], [6.852, 3.969, 8.998], [9.262, 3.906, 9.856], [5.061, 6.778, 9.638], [9.749, 0.4, 6.563], [2.838, 5.842, 6.219], [2.241, 3.437, 9.529], [9.066, 7.303, 9.601], [7.738, 7.558, 10.566], [6.639, 9.308, 7.812], [1.596, 1.596, 5.873], [2.721, 6.409, 12.126], [2.412, 4.269, 5.933], [5.904, 0.909, 12.195], [7.674, 1.95, 10.613], [9.667, 7.594, 5.57], [8.064, 9.692, 5.054], [3.662, 5.938, 9.285], [0.899, 9.18, 8.814], [7.376, 5.182, 8.064], [8.538, 6.213, 8.553], [10.016, 6.412, 10.611], [3.632, 4.295, 9.388], [4.566, 6.616, 22.135], [4.236, 8.365, 23.946], [3.088, 10.115, 23.52], [7.045, 4.866, 23.899], [5.82, 1.481, 20.355], [9.489, 8.368, 23.943], [7.088, 10.119, 21.94], [7.97, 0.914, 19.031], [0.424, 1.366, 22.413], [2.479, 8.823, 18.706], [5.681, 4.865, 22.421], [3.599, 6.531, 19.01], [3.091, 3.115, 23.517], [1.793, 4.871, 23.896], [1.061, 3.637, 17.824], [7.094, 6.61, 21.938], [0.925, 4.924, 20.135], [6.649, 10.085, 19.822], [4.564, 3.116, 22.126], [4.562, 10.118, 22.135], [9.815, 6.619, 22.13], [1.791, 1.366, 23.886], [9.488, 4.871, 23.946], [5.739, 10.34, 15.86], [8.153, 8.732, 19.301], [8.344, 6.616, 23.523], [5.679, 1.368, 22.424], [9.486, 1.361, 23.941], [8.342, 3.117, 23.528], [2.378, 1.144, 18.747], [1.838, 3.12, 21.933], [9.88, 4.973, 18.284], [4.404, 1.568, 18.675], [7.094, 3.116, 21.941], [1.253, 8.487, 15.709], [9.814, 3.12, 22.137], [4.116, 8.811, 16.496], [1.911, 3.821, 16.072], [9.808, 10.116, 22.125], [7.047, 8.365, 23.891], [7.227, 6.785, 19.791], [1.838, 10.113, 21.932], [1.843, 6.615, 21.933], [7.258, 2.903, 19.692], [1.716, 6.854, 19.625], [4.233, 1.37, 23.945], [1.628, 3.0, 19.715], [3.09, 6.615, 23.521], [3.532, 3.374, 19.323], [1.183, 10.158, 19.64], [4.514, 8.333, 18.364], [8.994, 6.135, 19.556], [9.038, 5.499, 16.629], [1.214, 5.606, 15.416], [0.429, 4.87, 22.418], [6.415, 8.61, 15.092], [1.795, 8.368, 23.89], [7.863, 0.399, 15.811], [0.767, 6.603, 17.891], [8.342, 10.115, 23.522], [7.044, 1.37, 23.9], [8.656, 9.926, 17.649], [5.775, 8.215, 20.305], [4.235, 4.861, 23.94], [0.428, 8.369, 22.415], [5.676, 8.367, 22.421], [5.956, 2.926, 18.167], [0.482, 1.443, 20.362], [6.286, 4.864, 20.085], [5.992, 5.943, 14.742], [6.443, 9.622, 17.688], [3.809, 4.235, 16.194], [3.905, 5.734, 12.961], [4.618, 10.151, 19.286], [1.899, 1.78, 15.396], [9.134, 8.268, 16.589], [4.87, 7.803, 13.833], [4.248, 0.908, 16.844], [6.142, 6.739, 17.983], [0.078, 5.253, 13.858], [9.202, 8.07, 12.53], [4.828, 4.84, 18.194], [8.374, 9.639, 13.501], [0.558, 8.348, 20.345], [0.457, 9.113, 12.21], [0.165, 7.23, 16.138], [4.416, 10.13, 14.112], [7.4, 6.897, 16.034], [0.131, 10.256, 17.965], [5.133, 4.135, 14.056], [2.304, 10.209, 16.608], [5.607, 1.765, 14.696], [9.584, 6.741, 14.29]]}, "structure_after_r2SCAN": {"cell_angstrom": [10.5, 10.5, 29.0], "elements": "O Si Si O O Si Si O O Si O O O O O O Si Si O O O O O Si O O O O O Si O O Si Si Si O O O O O Si O Si O O Si O Si O O O O O O Si Si Si O Si O Si O O O O O Si Si Si O O O O O Hf O O O O O Hf O Hf O Hf O O O O Hf O O O O O Hf O Hf Hf O Hf O O Hf Hf O O O O Hf O O Hf O O Hf Hf O Hf Hf O Hf Hf O O O Hf O O O O Hf O Hf O O Hf Hf O O O O O O O O O O Tb O O Ti Tb Tb O O O Ti O Tb O Tb Tb O O", "tags": "100010010110110111110011000011111010011100101100100110011100101100100111222212212121221211222221122221211212112212211212111111212112211222111111111111111111111111111", "positions_angstrom": [[1.2, 4.297, 10.383], [0.858, 0.258, 6.441], [0.683, 7.931, 6.093], [0.767, 7.976, 7.723], [9.693, 4.628, 12.297], [5.648, 7.048, 6.347], [1.409, 3.101, 6.506], [5.706, 8.153, 11.877], [6.904, 7.275, 5.295], [2.553, 1.656, 11.902], [10.223, 0.945, 14.633], [8.52, 2.298, 7.968], [6.482, 3.664, 12.373], [3.761, 2.236, 12.839], [2.857, 6.079, 7.813], [0.298, 3.625, 14.539], [1.946, 9.226, 11.633], [4.939, 1.18, 13.355], [2.777, 0.077, 11.886], [1.947, 9.015, 10.005], [10.346, 3.455, 6.248], [1.143, 9.414, 5.559], [1.291, 5.994, 12.621], [8.647, 0.709, 14.246], [4.306, 6.373, 5.692], [8.108, 4.556, 6.747], [7.948, 8.412, 7.38], [8.141, 2.042, 5.495], [8.26, 1.957, 13.282], [8.105, 2.977, 9.399], [2.849, 8.088, 12.403], [2.731, 6.422, 10.481], [6.084, 7.905, 10.374], [8.178, 8.204, 5.759], [7.136, 2.236, 12.118], [1.36, 10.481, 7.964], [1.685, 6.778, 5.565], [2.603, 2.147, 10.384], [6.256, 9.215, 9.372], [1.166, 2.029, 12.645], [8.206, 0.493, 6.049], [6.148, 6.028, 7.496], [10.225, 4.821, 10.789], [6.993, 0.261, 7.144], [9.057, 3.736, 18.961], [0.743, 2.095, 14.204], [1.627, 2.932, 8.093], [8.802, 3.104, 6.572], [9.84, 8.797, 9.457], [5.395, 8.51, 7.077], [6.852, 3.969, 8.998], [9.306, 3.975, 9.776], [5.083, 6.779, 9.637], [9.749, 0.4, 6.563], [2.838, 5.842, 6.219], [2.265, 3.452, 9.504], [9.083, 7.315, 9.543], [7.753, 7.555, 10.512], [6.639, 9.308, 7.812], [1.596, 1.596, 5.873], [2.73, 6.47, 12.093], [2.412, 4.269, 5.933], [6.007, 1.03, 12.148], [7.79, 2.007, 10.618], [9.667, 7.594, 5.57], [8.064, 9.692, 5.054], [3.682, 5.946, 9.272], [0.899, 9.18, 8.814], [7.376, 5.182, 8.064], [8.539, 6.229, 8.503], [10.091, 6.451, 10.497], [3.659, 4.306, 9.369], [4.618, 6.997, 21.99], [4.288, 8.746, 23.801], [3.139, 10.496, 23.375], [7.097, 5.247, 23.755], [5.875, 1.855, 20.204], [9.541, 8.749, 23.798], [7.139, 10.5, 21.796], [8.003, 1.253, 18.833], [0.476, 1.747, 22.269], [2.564, 9.181, 18.571], [5.732, 5.246, 22.277], [3.657, 6.876, 18.898], [3.142, 3.496, 23.373], [1.844, 5.252, 23.751], [1.121, 3.955, 17.701], [7.145, 6.991, 21.794], [0.972, 5.29, 19.989], [6.716, 10.456, 19.684], [4.615, 3.497, 21.982], [4.614, 10.499, 21.991], [9.867, 7.0, 21.985], [1.843, 1.747, 23.741], [9.54, 5.252, 23.802], [5.816, 10.528, 15.756], [8.239, 9.091, 19.215], [8.395, 6.997, 23.378], [5.73, 1.749, 22.28], [9.538, 1.742, 23.797], [8.394, 3.498, 23.383], [2.461, 1.511, 18.62], [1.89, 3.501, 21.789], [9.952, 5.279, 18.169], [4.472, 1.915, 18.504], [7.146, 3.497, 21.797], [1.356, 8.708, 15.533], [9.866, 3.501, 21.993], [4.202, 9.015, 16.366], [1.926, 4.046, 15.936], [9.86, 10.497, 21.98], [7.099, 8.746, 23.747], [7.282, 7.124, 19.668], [1.89, 10.494, 21.788], [1.894, 6.996, 21.789], [7.29, 3.277, 19.547], [1.771, 7.218, 19.483], [4.284, 1.751, 23.801], [1.722, 3.365, 19.591], [3.142, 6.996, 23.376], [3.615, 3.734, 19.189], [1.273, 10.532, 19.517], [4.598, 8.664, 18.269], [9.042, 6.515, 19.348], [9.154, 5.714, 16.468], [1.22, 5.818, 15.286], [0.481, 5.251, 22.274], [6.492, 8.807, 14.956], [1.847, 8.749, 23.745], [7.927, 0.618, 15.734], [0.843, 6.914, 17.748], [8.394, 10.496, 23.377], [7.096, 1.751, 23.756], [8.761, 10.194, 17.557], [5.837, 8.574, 20.162], [4.287, 5.242, 23.796], [0.48, 8.75, 22.27], [5.728, 8.748, 22.277], [6.02, 3.284, 17.996], [0.558, 1.81, 20.22], [6.336, 5.215, 19.94], [5.981, 6.101, 14.778], [6.499, 9.852, 17.583], [3.82, 4.415, 16.073], [3.904, 5.799, 12.941], [4.699, 10.516, 19.149], [1.977, 2.002, 15.282], [9.234, 8.535, 16.479], [4.848, 7.936, 13.858], [4.329, 1.132, 16.723], [6.216, 7.062, 17.868], [0.026, 5.426, 13.78], [9.135, 8.276, 12.415], [4.862, 5.19, 17.998], [8.413, 9.883, 13.42], [0.632, 8.726, 20.197], [0.475, 9.225, 12.183], [0.241, 7.485, 15.998], [4.453, 10.297, 14.036], [7.487, 7.126, 15.949], [0.223, 10.572, 17.833], [5.192, 4.277, 14.006], [2.372, 10.443, 16.477], [5.678, 1.93, 14.586], [9.58, 6.967, 14.168]]}, "notes_on_the_results": {"known_limit": "Where our DFT code holds a lanthanide's 4f shell in the core, it uses pslibrary's PAW files with an added f projector. That projector was set by agreement with VASP, so a repeat in VASP isn't wholly independent. "}, "run_times": ["melt and quench of 2 cells with the learned potential PET-MAD, 64 runs (165 atoms): 2,053 to 5,616 s each on 4 vCPUs (AMD EPYC, Intel Xeon).", "r²SCAN relaxation in our DFT code, 128 runs (165 atoms): 130 to 933 s each on 16 vCPUs (AMD EPYC, Intel Xeon).", "HSE06 single point in our DFT code, 4 runs (165 atoms): 661 to 766 s each on 16 vCPUs (AMD EPYC)."]}